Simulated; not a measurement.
{"formula": "TiSnS4", "space_group": "P2/m", "property": "Mössbauer parameters", "of": {"nucleus": "119Sn"}, "method": {"name": "r²SCAN+rVV10", "program": "dft", "known_error": "In our tests its isomer shifts missed 27 measured ones by 0.12 mm/s on average, and its splittings were typically a quarter off, and too large for tin(II)."}, "notes": ["The parameters are for atoms at rest. Velocities are for the γ ray of 23.87 keV. The splitting has the sign of eQVzz, for the excited level's tabulated quadrupole moment Q of −132 mb (Stone, IAEA, INDC(NDS)-0833, 2021).", "The isomer shift is against CaSnO₃ or SnO₂, from the density at the nucleus by a straight line that is fitted to the measured shifts of 27 sites. How well it ranks similar crystals hasn't been tested.", "Spin–orbit coupling is left out, which can move the gradients at and beside Sn. In our tests it moved some heavy elements' by next to nothing, and Bi's in Bi₂Se₃ by over half."], "caution": "The crystal's structure or ground state is in some doubt; see the notes after the results.", "structure": {"cell": {"a": 6.24, "b": 3.535, "c": 5.831, "beta": 91.04}, "sites": [["Ti", "1a", 0, 0, 0], ["Sn", "1e", 0.5, 0.5, 0], ["S", "2m", 0.3207, 0, 0.7532], ["S", "2n", 0.1543, 0.5, 0.2406]], "relaxed_in": "r²SCAN+rVV10", "starting_structure": "a calculated one from the Alexandria database"}, "values": {"sites": {"Sn": {"isomer_shift_mm_per_s": 1.1, "quadrupole_splitting_mm_per_s": -0.5, "Vzz_1e21_V_per_m2": 6.05, "asymmetry": 0.08, "Vzz_axis": "towards a neighbouring S"}}}, "ground_state": {"method": "r²SCAN+rVV10", "program": "dft", "energy_above_hull_meV_per_atom": 73, "magnetic_order": "none"}, "notes_on_the_results": {"notes": ["By Löwdin's projections, Sn's valence shell holds 1.15 s and 1.99 p electrons, of which the p orbital along the axis of Vzz holds 0.66 electrons, and the two across it 0.67 each on average. These counts move charge from anions to cations, so they compare only between sites with like neighbours, and to about 0.03 electron. In our tests an imbalance of under 0.2 electron followed the gradient poorly. In a few test crystals an s electron was worth about +3.6 mm/s of shift, and a p electron −0.4.", "The remaining notes are on the crystal's structure and ground state.", "The ground state's bands, in r²SCAN+rVV10, touch or overlap only slightly, and that functional can close a real gap."]}, "run_times": {"this_property": ["r²SCAN+rVV10 single point with electric field gradients, 2 runs (6 atoms): 12 s (1,430 k-points) and 15 s (3,060 k-points) on 16 vCPUs (AMD EPYC).", "r²SCAN+rVV10 single point (6 atoms, 672 k-points): 9 s on 16 vCPUs (AMD EPYC).", "Together these used 9.6 vCPU-minutes."]}}